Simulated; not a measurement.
{"formula": "AgAu2Zn6", "space_group": "C2/m", "property": "Mössbauer parameters", "of": {"nucleus": "197Au"}, "method": {"name": "r²SCAN", "program": "dft", "known_error": "Those of linear gold(I) were 11 to 38% too small, and those of square-planar gold(III) up to 1.9 mm/s off, most of all where the measured one is near zero."}, "notes": ["Spin–orbit coupling is left out, which can move the gradients at and beside Au. In our tests it moved some heavy elements' by next to nothing, and Bi's in Bi₂Se₃ by over half.", "The line was fitted to shifts from −1.47 to +2.45 mm/s, so one outside that range may be further off."], "values": {"sites": {"Au": {"isomer_shift_mm_per_s": null, "quadrupole_splitting_mm_per_s": -0.72, "Vzz_1e21_V_per_m2": -6.76, "asymmetry": 0.1, "Vzz_axis": "towards a neighbouring Zn"}}}, "structure": {"cell": {"a": 7.357, "b": 4.611, "c": 8.098, "beta": 96.29}, "sites": [["Ag", "2a", 0, 0, 0], ["Au", "4i", 0.3518, 0, 0.2258], ["Zn", "4i", 0.0109, 0, 0.3389], ["Zn", "4i", 0.3241, 0, 0.8867], ["Zn", "4i", 0.3261, 0, 0.5544]], "relaxed_in": "r²SCAN", "starting_structure": "a calculated one from the Alexandria database"}, "ground_state": {"method": "r²SCAN", "program": "dft", "energy_above_hull_meV_per_atom": 51, "magnetic_order": "none"}, "notes_on_the_results": {"notes": ["The parameters are for atoms at rest. Velocities are for the γ ray of 77.3 keV. The splitting has the sign of eQVzz, for the ground level's tabulated quadrupole moment Q of +547 mb (Stone, IAEA, INDC(NDS)-0833, 2021).", "At Au the isomer shift comes out as +2.65 mm/s.", "By Löwdin's projections in the DFT code, Au's d orbitals hold 9.77 electrons, and dxy + dx²−y² − (dxz + dyz)/2 − dz² is 0.00, with z along the axis of Vzz. These counts move charge from anions to cations, so they compare only between sites with like neighbours, and to about 0.03 electron. A positive imbalance makes Vzz more positive, but uneven p orbitals, which aren't counted, often outweigh it.", "The isomer shift is against a source in Pt, from the density at the nucleus by a straight line that is fitted to the measured shifts of 12 sites. It misses those by nearly a fifth of their range, so the shift isn't given as a value."]}, "run_times": {"this_property": ["r²SCAN single point with electric field gradients (9 atoms, 2,904 k-points): 34 s on 16 vCPUs (Intel Xeon).", "r²SCAN single point with electric field gradients on a coarser k-mesh as a check (9 atoms, 1,296 k-points): 1.8 min on 4 vCPUs (Intel Xeon).", "r²SCAN single point (9 atoms, 720 k-points): 17 s on 16 vCPUs (AMD EPYC).", "Together these used 21 vCPU-minutes."]}}